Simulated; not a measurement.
{"formula": "ZrTeSeS", "space_group": "P2_1/m", "property": "electronic permittivity and Born charges", "method": {"name": "HSE06 perturbation theory, with the ions held, on the structure from r²SCAN+rVV10", "program": "dft", "known_error": "In our tests of HSE06 on 19 crystals without moments, the electronic permittivity was typically 2% from the measured one, and at worst 35% too low."}, "notes": ["HSE06, or a U, can also open a gap in a crystal that is really a metal, and an insulator's response then doesn't apply to it.", "The structure's stability wasn't tested in HSE06.", "The remaining notes are on the crystal's structure and ground state.", "The ground state's two gaps alone don't show whether spin–orbit coupling has inverted the bands."], "caution": "Some of these results are doubtful; see the notes after them.", "structure": {"cell": {"a": 5.348, "b": 3.793, "c": 10.307, "beta": 110.14}, "sites": [["Zr", "2e", 0.1514, 0.25, 0.3605], ["Te", "2e", 0.2103, 0.25, 0.8473], ["Se", "2e", 0.7045, 0.25, 0.7935], ["S", "2e", 0.725, 0.25, 0.455]], "relaxed_in": "r²SCAN+rVV10", "starting_structure": "a calculated one from the Open Quantum Materials Database"}, "values": {"electronic_permittivity": null, "refractive_index": null, "principal_refractive_indices": null, "birefringence": null, "reflectance_below_the_gap": null, "electronic_polarisability_Å3_per_formula_unit": null, "electronic_permittivity_tensor": null, "born_charges_e": null}, "ground_state": {"method": "r²SCAN+rVV10", "program": "dft", "energy_above_hull_meV_per_atom": 53, "magnetic_order": "none"}, "notes_on_the_results": {"notes": ["The numbers that follow are only as calculated, and are too unsure to count as results. The response to a field didn't converge with the k-points of our usual mesh, and no finer one was run.", "Electronic permittivity ε∞, with the ions held: 10.47 along b, and from 7.11 to 18.30 in the plane of a and c, with a mean of 11.96. Well below the gap and above the vibrations, the mean gives a refractive index of 3.458, and the birefringence is 1.611. Light that passes straight through the layers has indices of 3.235 and 4.263, which differ by 1.028.", "Born charges in e, as means over directions: Zr +3.60 (principal values +2.38, +2.69 and +5.74), Te +1.06 (principal values −1.71, −0.33 and +5.23), Se −2.35 (principal values −5.13, −1.24 and −0.67), S −2.32 (principal values −2.79, −2.51 and −1.65).", "The crystal has no gap in r²SCAN+rVV10, and a separate run found one of 0.23 eV in HSE06. Band gap in HSE06, with spin–orbit coupling: 0.27 eV, against 0.23 eV without it. With it the least direct gap is 0.57 eV.", "Where the gap without exact exchange is narrow or closed, as it is here, HSE06's electronic permittivity can be far off.", "The remaining notes are on the crystal's structure and ground state.", "The crystal's relaxation moved far from the starting structure.", "The ground state's bands, in r²SCAN+rVV10, touch or overlap only slightly, and that functional can close a real gap."]}, "run_times": {"this_property": ["HSE06 single point (8 atoms, 48 k-points): 24 s on 16 vCPUs (Intel Xeon).", "HSE06 DFPT permittivity and Born charges with their ground state (8 atoms, 48 k-points): 10 min on 16 vCPUs (AMD EPYC).", "Together these used 2.8 vCPU-hours."]}}